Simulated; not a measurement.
{"formula": "Ni5Ge3", "space_group": "Cmmm", "property": "plasma frequency and Fermi velocity", "method": {"name": "r²SCAN", "program": "The DFT code and BoltzTraP2 26.3.1", "known_error": "In our tests on 28 metals, its plasma frequencies missed the measured ones by 13% in the median and were mostly too high, most of all in the magnets Fe and FeSn, at 1.7 and 2.6 times the measured."}, "notes": ["BoltzTraP2 interpolated the bands from 322 irreducible k-points. The sums over the Fermi surface are at 300 K, without spin–orbit coupling. The plasma frequency is Drude's, unscreened. All electrons are taken to have one mean free path λ, which isn't calculated. Correlations that make electrons heavier are left out."], "values": {"plasma_frequency_eV": 4.97, "rms_fermi_velocity_1e5_m_per_s": 4.99, "resistivity_times_mean_free_path_1e-16_ohm_m2": 10.3, "lowest_plasma_frequency_eV": 4.27, "highest_plasma_frequency_eV": 5.74, "resistivity_times_mean_free_path_along_best_axis_1e-16_ohm_m2": 7.83, "resistivity_times_mean_free_path_along_worst_axis_1e-16_ohm_m2": 15.1}, "structure": {"cell": {"a": 6.434, "b": 7.674, "c": 3.803}, "sites": [["Ni", "2a", 0, 0, 0], ["Ni", "4e", 0.25, 0.25, 0], ["Ni", "4h", 0.2972, 0, 0.5], ["Ge", "2b", 0.5, 0, 0], ["Ge", "4j", 0, 0.2008, 0.5]], "relaxed_in": "r²SCAN", "starting_structure": "a calculated one from the Alexandria database"}, "ground_state": {"method": "r²SCAN", "program": "dft", "energy_above_hull_meV_per_atom": 92, "magnetic_order": "none"}, "notes_on_the_results": {"notes": ["The plasma frequency is 5.74 eV along c, 4.78 along b and 4.27 along a, with a root mean square of 4.97. On their own k-mesh, these sums have 0.44 states per eV and atom at the Fermi level.", "The resistivity times λ is 7.83 × 10⁻¹⁶ Ω m² along c, 10.4 along b and 15.1 along a, with a harmonic mean of 10.3.", "The remaining notes are on the crystal's structure and ground state.", "The crystal lies 92 meV per atom above another structure of this formula, one from the Materials Project in space group C2/c."]}, "run_times": {"this_property": ["r²SCAN single point with band energies (8 atoms, 490 k-points, bands at 137 k-points): 17 s on 4 vCPUs (AMD EPYC).", "r²SCAN single point with band energies, 2 runs (8 atoms, 490 k-points): 11 s (bands at 322 k-points) and 11 s (bands at 320 k-points) on 16 vCPUs (AMD EPYC).", "BoltzTraP2, band interpolation and Boltzmann transport, 2 runs (8 atoms, 5 bands): 5 s (137 irreducible k-points) and 6 s (322 irreducible k-points) on 4 vCPUs (AMD EPYC).", "Together these used 7.7 vCPU-minutes."]}}